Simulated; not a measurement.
{"material": "β-AlGaO₃/β-Al₀.₅Ga₁.₅O₃ on β-AlGaO₃(−201)", "family": "junctions of β-Ga₂O₃'s alloys", "design": {"substrate": "beta-AlGaO3", "face": "-201", "first": "beta-AlGaO3", "second": "beta-Al0.5Ga1.5O3"}, "junction": "β-AlGaO₃/β-Al₀.₅Ga₁.₅O₃ on β-AlGaO₃(−201)", "structure": "β-gallia", "substrate": "β-AlGaO₃", "face": "(−201)", "method": {"program": "dft", "version": "0.2.0 for most permittivities and relaxations of superlattices", "settings": "PAW at 520 eV. Each layer is relaxed in r²SCAN as a strained bulk crystal. Its band edges are those of a dielectric-dependent hybrid, which is PBE0 with its share of exact exchange set once to the inverse of the layer's electronic permittivity in r²SCAN. r²SCAN adds the shifts from a finer k-mesh and from spin–orbit coupling. The potentials at the atoms of an r²SCAN superlattice line up the two layers, whose middles are held while the interfaces relax, and the barriers are the mean of its two interfaces'."}, "check_against_measurements": {"summary": "The barrier for electrons was compared with 10 measured junctions of β-(Al,Ga)₂O₃ on β-Ga₂O₃ (Bhuiyan et al., 2020, 2021 and 2023; Wakabayashi et al., 2018), each a valence offset from photoemission plus measured gaps, with up to 52% Al, which was rounded to eighths. Its mean error was 0.07 eV in a value and 0.12 eV in a change between two junctions, but nine of the ten come from one laboratory and are uncertain by 0.15 to 0.2 eV, and four are on (100), which isn't offered here since its calculated value depends by up to 0.2 eV on where the alloy's cell is cut. The barrier for holes, on which the type of alignment rests, failed its check, and the face's effect, alloys with In or more Al, other substrates and the gaps are unchecked.", "properties": {"barrier for electrons": {"bar": "met", "least_change_taken_as_resolved": "0.2 eV"}}, "failed": {"barrier for holes": "an error in a change of 0.133 eV, against a bar of 0.06 and 0.125 for predicting no change"}}, "warnings": "An alloy is one small ordered cell, the interfaces are undoped, and the atoms don't vibrate. Whether a layer could be grown, or would relax its strain, separate or take another structure, is untested.", "definitions": "The barrier for electrons is the second layer's conduction edge less the first's, and that for holes is the first's valence edge less the second's. Of the four methods, the last is the result, and the only one that the check against measurements speaks of. The substrate only sets the lattice in the plane. Strain is positive under tension, against a lattice that in an alloy is interpolated linearly between calculated ones.", "barriers_from_the_first_layer_into_the_second_eV": {"r²SCAN": {"electrons": -0.469, "holes": -0.033}, "HSE06": {"electrons": -0.448, "holes": -0.049}, "dielectric-dependent hybrid": {"electrons": -0.518, "holes": -0.167}, "that hybrid with spin–orbit coupling": {"electrons": -0.518, "holes": -0.167}}, "calculated_alignment": "straddling (type I)", "layers": [{"material": "β-AlGaO₃", "is_an_ordered_model_of_an_alloy": true, "strains_along_the_cell_vectors_in_the_plane_percent": [0.0, 0.0], "principal_strains_in_the_plane_percent": [0.0, 0.0], "strain_along_the_growth_percent": -0.14, "mean_bonds_A": {"Al–O": 1.932, "Ga–O in tetrahedra": 1.842}, "electronic_permittivity_r2scan": 3.34, "share_of_exact_exchange": 0.299, "orbitals_of_the_edges_r2scan": {"valence": {"O 2p": 0.981, "Ga 4p": 0.007}, "conduction": {"O 2s": 0.309, "O 2p": 0.058, "Al 3s": 0.198, "Ga 4s": 0.426, "Ga 4p": 0.007}}, "gap_eV": {"r²SCAN": 3.95, "HSE06": 5.083, "dielectric-dependent hybrid": 6.335, "that hybrid with spin–orbit coupling": 6.335}, "structure_before_relaxing_A": {"symbols": ["O", "O", "O", "O", "O", "O", "O", "O", "O", "O", "O", "O", "Al", "Al", "Al", "Al", "Ga", "Ga", "Ga", "Ga"], "cell": [[14.462054, 0.0, 0.0], [0.0, 2.974, 0.0], [3.370981, 0.0, 4.613706]], "positions": [[3.233438, 0.0, 1.001174], [10.464465, 1.487, 1.001174], [12.817431, 0.0, 1.015015], [5.586404, 1.487, 1.015015], [8.066489, 0.0, 1.222632], [15.297516, 1.487, 1.222632], [9.766546, 0.0, 3.391074], [2.535519, 1.487, 3.391074], [5.015604, 0.0, 3.598691], [12.246631, 1.487, 3.598691], [14.599597, 0.0, 3.612532], [7.36857, 1.487, 3.612532], [4.937324, 0.0, 0.027682], [12.168351, 1.487, 0.027682], [12.895711, 0.0, 4.586024], [5.664684, 1.487, 4.586024], [14.458297, 0.0, 1.776277], [7.22727, 1.487, 1.776277], [3.374738, 0.0, 2.837429], [10.605765, 1.487, 2.837429]]}, "structure_after_relaxing_A": {"symbols": ["O", "O", "O", "O", "O", "O", "O", "O", "O", "O", "O", "O", "Al", "Al", "Al", "Al", "Ga", "Ga", "Ga", "Ga"], "cell": [[14.462054, 0.0, 0.0], [0.0, 2.974, 0.0], [3.391193, 0.0, 4.607455]], "positions": [[3.250216, -0.0, 0.974133], [10.481243, 1.487, 0.974133], [12.80004, -0.0, 0.975283], [5.569013, 1.487, 0.975283], [8.118379, -0.0, 1.18213], [15.349406, 1.487, 1.18213], [9.734869, 0.0, 3.425325], [2.503841, 1.487, 3.425325], [5.053207, -0.0, 3.632172], [12.284234, 1.487, 3.632172], [14.603032, -0.0, 3.633322], [7.372004, 1.487, 3.633322], [4.919969, -0.0, 0.009762], [12.150996, 1.487, 0.009762], [12.933278, -0.0, 4.597693], [5.702251, 1.487, 4.597693], [14.450998, -0.0, 1.769082], [7.21997, 1.487, 1.769082], [3.40225, -0.0, 2.838372], [10.633277, 1.487, 2.838372]]}}, {"material": "β-Al₀.₅Ga₁.₅O₃", "is_an_ordered_model_of_an_alloy": true, "strains_along_the_cell_vectors_in_the_plane_percent": [-0.93, -1.1], "principal_strains_in_the_plane_percent": [-1.1, -0.93], "strain_along_the_growth_percent": 0.69, "mean_bonds_A": {"Al–O": 1.931, "Ga–O": 1.98, "Ga–O in tetrahedra": 1.838}, "electronic_permittivity_r2scan": 3.54, "share_of_exact_exchange": 0.282, "orbitals_of_the_edges_r2scan": {"valence": {"O 2p": 0.984, "Ga 4p": 0.005, "Ga 3d": 0.006}, "conduction": {"O 2s": 0.309, "O 2p": 0.047, "Al 3s": 0.072, "Ga 4s": 0.556, "Ga 4p": 0.015}}, "gap_eV": {"r²SCAN": 3.449, "HSE06": 4.585, "dielectric-dependent hybrid": 5.649, "that hybrid with spin–orbit coupling": 5.65}, "structure_before_relaxing_A": {"symbols": ["O", "O", "O", "O", "O", "O", "O", "O", "O", "O", "O", "O", "Al", "Ga", "Al", "Ga", "Ga", "Ga", "Ga", "Ga"], "cell": [[14.462054, 0.0, 0.0], [0.0, 2.974, 0.0], [3.419199, 0.0, 4.680512]], "positions": [[3.243902, 0.0, 1.015671], [10.474929, 1.487, 1.015671], [12.828039, 0.0, 1.029713], [5.597012, 1.487, 1.029713], [8.079267, 0.0, 1.240336], [15.310294, 1.487, 1.240336], [9.801987, 0.0, 3.440177], [2.57096, 1.487, 3.440177], [5.053215, 0.0, 3.6508], [12.284242, 1.487, 3.6508], [14.637352, 0.0, 3.664841], [7.406325, 1.487, 3.664841], [4.937614, 0.0, 0.028083], [12.168641, 1.487, 0.028083], [12.94364, 0.0, 4.652429], [5.712613, 1.487, 4.652429], [14.476861, 0.0, 1.801997], [7.245834, 1.487, 1.801997], [3.404393, 0.0, 2.878515], [10.63542, 1.487, 2.878515]]}, "structure_after_relaxing_A": {"symbols": ["O", "O", "O", "O", "O", "O", "O", "O", "O", "O", "O", "O", "Al", "Ga", "Al", "Ga", "Ga", "Ga", "Ga", "Ga"], "cell": [[14.462054, 0.0, 0.0], [0.0, 2.974, 0.0], [3.381268, 0.0, 4.684174]], "positions": [[3.298631, 0.0, 0.985789], [10.410129, 1.487, 1.012055], [12.788517, -0.0, 1.066974], [5.590598, 1.487, 0.973589], [8.098521, 0.0, 1.207611], [15.313456, 1.487, 1.236079], [9.744802, 0.0, 3.476563], [2.529867, 1.487, 3.448095], [5.054805, 0.0, 3.6172], [12.252725, 1.487, 3.710585], [14.544692, 0.0, 3.698385], [7.433194, 1.487, 3.672119], [4.96417, 0.0, -0.00541], [12.146076, 1.487, 0.023439], [12.879153, 0.0, 4.689584], [5.697247, 1.487, 4.660735], [14.439061, 0.0, 1.843633], [7.220453, 1.487, 1.811006], [3.404261, 0.0, 2.840541], [10.622869, 1.487, 2.873168]]}}], "superlattice": {"thicknesses_A": {"β-Al₀.₅Ga₁.₅O₃": 14.1, "β-AlGaO₃": 13.8}, "atoms_held": [1, 4, 7, 10, 13, 16, 19, 22, 25, 28, 31, 34, 37, 40, 43, 46, 49, 52, 55, 58, 61, 64, 67, 70, 73, 76, 79, 82, 85, 88, 91, 94, 97, 100, 103, 106, 109, 112, 115, 118], "structure_before_relaxing_A": {"symbols": ["O", "O", "O", "O", "O", "O", "O", "O", "O", "O", "O", "O", "O", "O", "O", "O", "O", "O", "O", "O", "O", "O", "O", "O", "O", "O", "O", "O", "O", "O", "O", "O", "O", "O", "O", "O", "Al", "Al", "Al", "Ga", "Ga", "Ga", "Al", "Al", "Al", "Ga", "Ga", "Ga", "Ga", "Ga", "Ga", "Ga", "Ga", "Ga", "Ga", "Ga", "Ga", "Ga", "Ga", "Ga", "O", "O", "O", "O", "O", "O", "O", "O", "O", "O", "O", "O", "O", "O", "O", "O", "O", "O", "O", "O", "O", "O", "O", "O", "O", "O", "O", "O", "O", "O", "O", "O", "O", "O", "O", "O", "Al", "Al", "Al", "Al", "Al", "Al", "Al", "Al", "Al", "Al", "Al", "Al", "Ga", "Ga", "Ga", "Ga", "Ga", "Ga", "Ga", "Ga", "Ga", "Ga", "Ga", "Ga"], "cell": [[14.462054, 0.0, 0.0], [0.0, 2.974, 0.0], [5.855329, 0.0, 27.874887]], "positions": [[3.298631, 0.0, 0.985789], [6.679899, 0.0, 5.669963], [10.061167, 0.0, 10.354137], [10.410129, 1.487, 1.012055], [13.791397, 1.487, 5.696229], [2.710611, 1.487, 10.380403], [12.788517, 0.0, 1.066974], [1.707731, 0.0, 5.751148], [5.088999, 0.0, 10.435322], [5.590598, 1.487, 0.973589], [8.971866, 1.487, 5.657763], [12.353134, 1.487, 10.341937], [8.098521, 0.0, 1.207611], [11.479789, 0.0, 5.891785], [14.861057, 0.0, 10.575959], [0.851402, 1.487, 1.236079], [4.23267, 1.487, 5.920253], [7.613938, 1.487, 10.604427], [9.744802, 0.0, 3.476563], [13.12607, 0.0, 8.160737], [16.507338, 0.0, 12.844911], [2.529867, 1.487, 3.448095], [5.911135, 1.487, 8.132269], [9.292403, 1.487, 12.816443], [5.054805, 0.0, 3.6172], [8.436073, 0.0, 8.301374], [11.817341, 0.0, 12.985548], [12.252725, 1.487, 3.710585], [15.633993, 1.487, 8.394759], [4.553207, 1.487, 13.078933], [14.544692, 0.0, 3.698385], [3.463906, 0.0, 8.382559], [6.845174, 0.0, 13.066733], [7.433194, 1.487, 3.672119], [10.814462, 1.487, 8.356293], [14.19573, 1.487, 13.040467], [10.819499, 0.0, 27.869477], [8.345438, 0.0, 4.678764], [11.726706, 0.0, 9.362938], [12.146076, 1.487, 0.023439], [1.06529, 1.487, 4.707613], [4.446558, 1.487, 9.391787], [12.879153, 0.0, 4.689584], [16.260421, 0.0, 9.373758], [5.179635, 0.0, 14.057932], [5.697247, 1.487, 4.660735], [9.078515, 1.487, 9.344909], [12.459783, 1.487, 14.029083], [14.439061, 0.0, 1.843633], [3.358275, 0.0, 6.527807], [6.739543, 0.0, 11.211981], [7.220453, 1.487, 1.811006], [10.601721, 1.487, 6.49518], [13.982989, 1.487, 11.179354], [3.404261, 0.0, 2.840541], [6.785529, 0.0, 7.524715], [10.166797, 0.0, 12.208889], [10.622869, 1.487, 2.873168], [14.004137, 1.487, 7.557342], [2.923351, 1.487, 12.241516], [13.39402, 0.0, 15.026655], [16.785213, 0.0, 19.63411], [5.714352, 0.0, 24.241565], [6.162993, 1.487, 15.026655], [9.554186, 1.487, 19.63411], [12.945379, 1.487, 24.241565], [8.48179, 0.0, 15.027805], [11.872983, 0.0, 19.63526], [15.264176, 0.0, 24.242715], [15.712817, 1.487, 15.027805], [4.641956, 1.487, 19.63526], [8.033149, 1.487, 24.242715], [3.800129, 0.0, 15.234652], [7.191322, 0.0, 19.842107], [10.582515, 0.0, 24.449562], [11.031156, 1.487, 15.234652], [14.422349, 1.487, 19.842107], [17.813542, 1.487, 24.449562], [5.416619, 0.0, 17.477847], [8.807812, 0.0, 22.085302], [12.199005, 0.0, 26.692757], [12.647645, 1.487, 17.477847], [16.038838, 1.487, 22.085302], [19.430031, 1.487, 26.692757], [15.197011, 0.0, 17.684694], [18.588204, 0.0, 22.292149], [7.517343, 0.0, 26.899604], [7.965984, 1.487, 17.684694], [11.357177, 1.487, 22.292149], [14.74837, 1.487, 26.899604], [10.284782, 0.0, 17.685844], [13.675975, 0.0, 22.293299], [17.067168, 0.0, 26.900754], [17.515808, 1.487, 17.685844], [6.444947, 1.487, 22.293299], [9.83614, 1.487, 26.900754], [15.063773, 0.0, 14.062284], [3.992912, 0.0, 18.669739], [7.384105, 0.0, 23.277194], [7.832746, 1.487, 14.062284], [11.223939, 1.487, 18.669739], [14.615132, 1.487, 23.277194], [8.615028, 0.0, 18.650215], [12.006221, 0.0, 23.25767], [15.397414, 0.0, 27.865125], [15.846055, 1.487, 18.650215], [19.237248, 1.487, 23.25767], [8.166387, 1.487, 27.865125], [10.132748, 0.0, 15.821604], [13.523941, 0.0, 20.429059], [16.915134, 0.0, 25.036514], [17.363774, 1.487, 15.821604], [6.292913, 1.487, 20.429059], [9.684106, 1.487, 25.036514], [13.546054, 0.0, 16.890894], [16.937247, 0.0, 21.498349], [5.866386, 0.0, 26.105804], [6.315027, 1.487, 16.890894], [9.70622, 1.487, 21.498349], [13.097413, 1.487, 26.105804]]}, "structure_after_relaxing_A": {"symbols": ["O", "O", "O", "O", "O", "O", "O", "O", "O", "O", "O", "O", "O", "O", "O", "O", "O", "O", "O", "O", "O", "O", "O", "O", "O", "O", "O", "O", "O", "O", "O", "O", "O", "O", "O", "O", "Al", "Al", "Al", "Ga", "Ga", "Ga", "Al", "Al", "Al", "Ga", "Ga", "Ga", "Ga", "Ga", "Ga", "Ga", "Ga", "Ga", "Ga", "Ga", "Ga", "Ga", "Ga", "Ga", "O", "O", "O", "O", "O", "O", "O", "O", "O", "O", "O", "O", "O", "O", "O", "O", "O", "O", "O", "O", "O", "O", "O", "O", "O", "O", "O", "O", "O", "O", "O", "O", "O", "O", "O", "O", "Al", "Al", "Al", "Al", "Al", "Al", "Al", "Al", "Al", "Al", "Al", "Al", "Ga", "Ga", "Ga", "Ga", "Ga", "Ga", "Ga", "Ga", "Ga", "Ga", "Ga", "Ga"], "cell": [[14.462054, 0.0, 0.0], [0.0, 2.974, 0.0], [5.855329, 0.0, 27.874887]], "positions": [[3.250287, -0.0, 0.984112], [6.679899, 0.0, 5.669963], [10.05486, -0.0, 10.364385], [10.413064, 1.487, 1.0229], [13.791397, 1.487, 5.696229], [2.712124, 1.487, 10.377955], [12.808589, -0.0, 1.07804], [1.707731, 0.0, 5.751148], [5.089608, -0.0, 10.43805], [5.563176, 1.487, 0.996618], [8.971866, 1.487, 5.657763], [12.353443, 1.487, 10.336104], [8.085126, -0.0, 1.210387], [11.479789, 0.0, 5.891785], [14.863646, 0.0, 10.575164], [0.903583, 1.487, 1.219806], [4.23267, 1.487, 5.920253], [7.608031, 1.487, 10.595649], [9.742212, -0.0, 3.477358], [13.12607, 0.0, 8.160737], [16.520732, 0.0, 12.842135], [2.535773, 1.487, 3.456873], [5.911135, 1.487, 8.132269], [9.240222, 1.487, 12.832716], [5.054196, 0.0, 3.614472], [8.436073, 0.0, 8.301374], [11.797269, 0.0, 12.974482], [12.252416, 1.487, 3.716418], [15.633993, 1.487, 8.394759], [4.580628, 1.487, 13.055904], [14.550998, 0.0, 3.688136], [3.463906, 0.0, 8.382559], [6.893517, 0.0, 13.06841], [7.431681, 1.487, 3.674567], [10.814462, 1.487, 8.356293], [14.192794, 1.487, 13.029622], [10.781498, -0.0, 27.900096], [8.345438, 0.0, 4.678764], [11.724256, -0.0, 9.365122], [12.151893, 1.487, 0.035746], [1.06529, 1.487, 4.707613], [4.4483, 1.487, 9.391107], [12.881602, 0.0, 4.6874], [16.260421, 0.0, 9.373758], [5.217635, 0.0, 14.027312], [5.695505, 1.487, 4.661415], [9.078515, 1.487, 9.344909], [12.453966, 1.487, 14.016776], [14.476816, 0.0, 1.825981], [3.358275, 0.0, 6.527807], [6.742661, 0.0, 11.212699], [7.207814, 1.487, 1.816987], [10.601721, 1.487, 6.49518], [13.98129, 1.487, 11.169086], [3.401143, -0.0, 2.839822], [6.785529, 0.0, 7.524715], [10.129042, -0.0, 12.226541], [10.624569, 1.487, 2.883436], [14.004137, 1.487, 7.557342], [2.935991, 1.487, 12.235535], [13.444867, 0.0, 15.029159], [16.785213, 0.0, 19.63411], [5.719109, 0.0, 24.232904], [6.160133, 1.487, 15.01563], [9.554186, 1.487, 19.63411], [12.943211, 1.487, 24.243846], [8.464971, 0.0, 15.013046], [11.872983, 0.0, 19.63526], [15.262388, 0.0, 24.240347], [15.741337, 1.487, 15.004631], [4.641956, 1.487, 19.63526], [8.031763, 1.487, 24.24928], [3.813649, 0.0, 15.232706], [7.191322, 0.0, 19.842107], [10.578629, -0.0, 24.449141], [10.979266, 1.487, 15.250545], [14.422349, 1.487, 19.842107], [17.816985, 1.487, 24.456401], [5.420504, 0.0, 17.478268], [8.807812, 0.0, 22.085302], [12.185484, -0.0, 26.694703], [12.644203, 1.487, 17.471008], [16.038838, 1.487, 22.085302], [19.481921, 1.487, 26.676864], [15.198799, -0.0, 17.687061], [18.588204, 0.0, 22.292149], [7.534162, -0.0, 26.914363], [7.967371, 1.487, 17.678129], [11.357177, 1.487, 22.292149], [14.71985, 1.487, 26.922778], [10.280025, -0.0, 17.694505], [13.675975, 0.0, 22.293299], [17.01632, -0.0, 26.89825], [17.517977, 1.487, 17.683563], [6.444947, 1.487, 22.293299], [9.839, 1.487, 26.911779], [15.102833, 0.0, 14.031532], [3.992912, 0.0, 18.669739], [7.386065, 0.0, 23.27436], [7.825186, 1.487, 14.048759], [11.223939, 1.487, 18.669739], [14.613222, 1.487, 23.277785], [8.613069, -0.0, 18.653049], [12.006221, 0.0, 23.25767], [15.358354, -0.0, 27.895877], [15.847966, 1.487, 18.649623], [19.237248, 1.487, 23.25767], [8.173948, 1.487, 27.87865], [10.094571, -0.0, 15.838631], [13.523941, 0.0, 20.429059], [16.910709, -0.0, 25.035686], [17.376597, 1.487, 15.816241], [6.292913, 1.487, 20.429059], [9.685545, 1.487, 25.047141], [13.550479, 0.0, 16.891723], [16.937247, 0.0, 21.498349], [5.904563, 0.0, 26.088778], [6.313588, 1.487, 16.880267], [9.70622, 1.487, 21.498349], [13.08459, 1.487, 26.111168]]}}, "run_times": ["r²SCAN relaxation of a strained layer in the DFT code (20 atoms): 27 s on 16 vCPUs (Intel Xeon).", "r²SCAN bands and permittivity of a strained layer in the DFT code (20 atoms): 112 s on 16 vCPUs (AMD EPYC).", "r²SCAN, HSE06, dielectric-dependent hybrid and spin–orbit levels of a strained layer in the DFT code (20 atoms): 102 s on 16 vCPUs (AMD EPYC).", "r²SCAN relaxation of a strained layer in the DFT code (20 atoms): 34 s on 16 vCPUs (AMD EPYC).", "r²SCAN bands and permittivity of a strained layer in the DFT code (20 atoms): 46 s on 16 vCPUs (AMD EPYC).", "r²SCAN, HSE06, dielectric-dependent hybrid and spin–orbit levels of a strained layer in the DFT code (20 atoms): 30 s on 16 vCPUs (AMD EPYC).", "r²SCAN relaxation of the superlattice (120 atoms): 40 s on 16 vCPUs (Intel Xeon)."]}